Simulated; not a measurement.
{"formula": "Cu2GaAlTe4", "space_group": "I-4", "property": "Seebeck coefficient against doping and temperature", "of": {"carriers": "electrons"}, "method": {"name": "Boltzmann equation at a constant relaxation time, on r²SCAN's bands with spin–orbit coupling and without rVV10", "program": "The DFT code and BoltzTraP2 26.3.1", "known_error": "In our tests on 18 doped crystals with gaps under 1 eV in r²SCAN, it missed 76 measured coefficients by 24 μV/K in the median, and nine in ten by under 100."}, "notes": ["BoltzTraP2 interpolated the bands from 270 k-points that symmetry leaves distinct, and misses further points near the edges by about 2 meV.", "Each mass is that of one parabolic band with as many electrons and the same conductivity or Seebeck coefficient. Those are of the electrons alone, and count the undoped crystal's own among them.", "The values without an axis are for grains of all orientations side by side.", "While one sign of carrier conducts, the coefficient depends on how the relaxation time changes with energy, and not on its length. The second set of values has scattering in proportion to the density of states, which in doped crystals missed measurements by more, nearly always falling short, and sometimes had the wrong sign.", "Doping only moves the Fermi level in the static crystal's bands, which is crude at 10²¹ per cm³. Phonon drag and polarons are left out, and whether the crystal can be so doped or so heated isn't calculated.", "The remaining notes are on the crystal's structure and ground state.", "r²SCAN+rVV10 puts Cu's and Ag's filled d levels too high, so such a compound's gap is typically 0.6 to 1.1 eV too narrow, and can close.", "With spin–orbit coupling a gap in r²SCAN+rVV10 is usually too narrow, so it needn't be nearer the real one than the gap without."], "caution": "Some of these results are doubtful; see the notes after them.", "structure": {"cell": {"a": 6.009, "c": 11.95}, "sites": [["Cu", "2a", 0, 0, 0], ["Cu", "2c", 0, 0.5, 0.25], ["Ga", "2b", 0, 0, 0.5], ["Al", "2d", 0, 0.5, 0.75], ["Te", "8g", 0.2395, 0.2497, 0.1253]], "relaxed_in": "r²SCAN+rVV10", "starting_structure": "a calculated one from the Open Quantum Materials Database"}, "values": {"net_doping_per_cm3": [1e+18, 1e+19, 1e+20, 1e+21], "seebeck_coefficient_microvolt_per_K": {"300 K": [-386, -200, -84, -36], "600 K": [-509, -316, -158, -67], "900 K": [-493, -396, -220, -92]}, "seebeck_coefficient_with_scattering_by_density_of_states_microvolt_per_K": {"300 K": [-324, -140, -14, 22], "600 K": [-417, -223, -60, 18], "900 K": [-425, -288, -109, 3]}, "seebeck_coefficient_by_axis_microvolt_per_K": {"a": {"300 K": [-388, -202, -86, -40], "600 K": [-513, -320, -162, -74], "900 K": [-505, -403, -226, -100]}, "c": {"300 K": [-383, -197, -80, -23], "600 K": [-500, -307, -148, -45], "900 K": [-464, -380, -202, -67]}}, "conductivity_over_relaxation_time_1e18_per_ohm_m_s": {"300 K": [0.1, 1.0, 8.3, 44], "600 K": [0.086, 0.84, 7.2, 41], "900 K": [0.079, 0.66, 6.0, 37]}, "conductivity_over_relaxation_time_by_axis_1e18_per_ohm_m_s": {"a": {"300 K": [0.11, 1.0, 8.6, 50], "600 K": [0.089, 0.88, 7.7, 46], "900 K": [0.084, 0.71, 6.4, 42]}, "c": {"300 K": [0.1, 0.97, 7.5, 33], "600 K": [0.079, 0.78, 6.4, 30], "900 K": [0.07, 0.58, 5.0, 26]}}, "undoped_seebeck_coefficient_microvolt_per_K": {"600 K": -194, "900 K": -101}, "undoped_seebeck_coefficient_with_scattering_by_density_of_states_microvolt_per_K": {"600 K": -363, "900 K": -204}, "undoped_seebeck_coefficient_by_axis_microvolt_per_K": {"a": {"600 K": -217, "900 K": -129}, "c": {"600 K": -146, "900 K": -40}}, "undoped_conductivity_over_relaxation_time_1e18_per_ohm_m_s": {"600 K": 0.0014, "900 K": 0.04}, "undoped_conductivity_over_relaxation_time_by_axis_1e18_per_ohm_m_s": {"a": {"600 K": 0.0014, "900 K": 0.041}, "c": {"600 K": 0.0013, "900 K": 0.037}}, "undoped_carriers_of_each_sign_per_cm3": {"600 K": 9800000000000000.0, "900 K": 3.5e+17}, "fermi_level_above_the_conduction_band_bottom_eV": {"300 K": [-0.05, 0.02, 0.14, 0.37], "600 K": [-0.17, -0.04, 0.11, 0.35], "900 K": [-0.32, -0.14, 0.05, 0.32]}, "conductivity_mass_in_electron_masses": {"300 K": [0.27, 0.28, 0.34, 0.64], "600 K": [0.33, 0.33, 0.39, 0.69], "900 K": [0.42, 0.43, 0.47, 0.77]}, "seebeck_mass_in_electron_masses": {"300 K": [0.43, 0.45, 0.64, 1.2], "600 K": [0.56, 0.58, 0.71, 1.1], "900 K": [0.72, 0.73, 0.82, 1.1]}, "highest_power_factor_over_relaxation_time_1e10_W_per_m_K2_s": {"300 K": 6.1, "600 K": 21, "900 K": 36}, "doping_at_that_power_factor_per_cm3": {"300 K": 2e+20, "600 K": 3e+20, "900 K": 4e+20}, "seebeck_coefficient_at_that_power_factor_microvolt_per_K": {"300 K": -69, "600 K": -102, "900 K": -135}, "with_a_coefficient_of_at_least_100_microvolt_per_K": {"highest_power_factor_over_relaxation_time_1e10_W_per_m_K2_s": {"300 K": 5.3}, "doping_at_that_power_factor_per_cm3": {"300 K": 6e+19}, "seebeck_coefficient_at_that_power_factor_microvolt_per_K": {"300 K": -101}}, "gap_of_these_bands_eV": 0.83}, "ground_state": {"method": "r²SCAN+rVV10", "program": "dft", "energy_above_hull_meV_per_atom": 1, "magnetic_order": "none"}, "notes_on_the_results": {"notes": ["The undoped crystal's own electrons and holes change the coefficient by 10 μV/K or more up to 10¹⁸ per cm³ at 900 K, and the second set's often at heavier doping and lower temperature too. Those values hang on the gap, and on giving electrons and holes the same relaxation time. r²SCAN usually makes a gap too narrow. HSE06 gives these bands a gap of 1.39 eV.", "The bands have a gap of 0.83 eV, against a gap of 0.99 eV without spin–orbit coupling.", "Within 0.3 eV of their bottom, the conduction bands have minima at the zone-boundary point k = (0.5, 0.5, 0) (2 valleys), at Γ (one valley, 0.12 eV higher) and at the zone-boundary point k = (0, 0, 1) (one valley, 0.13 eV higher). Here k is in the reciprocal axes of the conventional cell. Valleys with a barrier of under 15 meV between them count as one.", "The undoped values hang on the gap, and the coefficient above all on the assumption that electrons and holes have the same relaxation time. At 600 K they hold only for a perfect crystal, since a real one's defects can outnumber so few carriers. At 300 K the gap is too wide for the sums to give them.", "The highest power factor is sought among the dopings of 10¹⁷ to 10²¹ per cm³ that give the coefficient the carriers' own sign, and leave the Fermi level within 0.5 eV of the gap. At 300 K its coefficient is under 100 μV/K in size, so the carriers' own conduction of heat would leave a poor thermoelectric."]}, "run_times": {"this_property": ["r²SCAN single point, 2 runs (8 atoms): 13 s (4×4×4 k-mesh) and 22 s (200 k-points) on 4 vCPUs.", "r²SCAN single point with band energies, 2 runs (8 atoms, 4×4×4 k-mesh): 16 s (bands at 23 k-points) and 27 s (bands at 62 k-points) on 4 vCPUs (AMD EPYC).", "r²SCAN+SOC single point with band energies, 4 runs (8 atoms, 4×4×4 k-mesh): from 19 s (bands at 34 k-points) to 58 s (bands at 131 k-points) on 16 vCPUs (AMD EPYC), summing to 2.6 min.", "BoltzTraP2, band interpolation and Boltzmann transport (8 atoms, 16 bands, 270 irreducible k-points): 15 s on 4 vCPUs (AMD EPYC).", "BoltzTraP2, band interpolation and search for valleys (8 atoms, 16 bands, 270 irreducible k-points): 12 s on 4 vCPUs (AMD EPYC).", "Together these used 48 vCPU-minutes."]}}